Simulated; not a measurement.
{"formula": "C20H18", "space_group": "C2", "property": "refractive index and optical absorption", "method": {"name": "r²SCAN+rVV10 by independent particles, moved to HSE06's gap, without excitons, local fields, phonons or spin–orbit coupling", "program": "dft", "known_error": "In our tests on three crystals of molecules or rare-gas atoms the refractive index was 6 to 9% too high, partly because their relaxed cells are denser than the measured ones."}, "notes": ["Local fields, which are strong in a molecule or a molecular ion, would lower the index most along its bonds, and can halve the birefringence.", "The onsets rest on HSE06's gap, which is too narrow in such crystals, and leave out excitons, which lower a real edge and so take back much of that error, or reverse it. In our two tests, that gap lay 0.3 and 0.4 eV above the measured edge of absorption.", "Coordinates of k are in the reciprocal axes of the conventional cell.", "The remaining notes are on the crystal's structure and ground state.", "In a crystal of molecules, the gap in r²SCAN+rVV10 was typically 35 to 45% narrower than by G₀W₀ in our tests."], "structure": {"cell": {"a": 11.906, "b": 4.553, "c": 13.046, "beta": 110.96}, "sites": [["C", "4c", 0.0039, 0, 0.3807], ["C", "4c", 0.0516, 0.2048, 0.4766], ["C", "4c", 0.113, 0.9346, 0.6455], ["C", "4c", 0.1136, 0.0727, 0.1517], ["C", "4c", 0.1396, 0.5839, 0.8008], ["C", "4c", 0.1639, 0.0897, 0.5697], ["C", "4c", 0.1633, 0.9036, 0.0901], ["C", "4c", 0.1879, 0.7533, 0.7367], ["C", "4c", 0.1874, 0.2449, 0.2374], ["C", "4c", 0.2129, 0.4117, 0.886], ["H", "4c", 0.0173, 0.0695, 0.134], ["H", "4c", 0.0433, 0.5846, 0.7827], ["H", "4c", 0.0601, 0.9234, 0.3365], ["H", "4c", 0.0675, 0.4239, 0.4495], ["H", "4c", 0.1072, 0.7643, 0.0242], ["H", "4c", 0.1477, 0.3758, 0.285], ["H", "4c", 0.1744, 0.2808, 0.9346], ["H", "4c", 0.2181, 0.9442, 0.539], ["H", "4c", 0.2228, 0.2702, 0.6133]], "relaxed_in": "r²SCAN+rVV10", "starting_structure": "a measured one from the Crystallography Open Database"}, "values": {"refractive_index_at_long_wavelengths": 1.85, "electronic_permittivity": 3.41, "refractive_index_at_589_nm": 1.92, "refractive_index_at_589_nm_by_polarisation": {"along b": 1.79, "at 11° from c": 1.81, "at 32° from a": 2.13}, "birefringence_at_long_wavelengths": 0.293, "birefringence_at_589_nm": 0.347, "abbe_number": 16, "onset_of_direct_absorption_at_1_per_μm_eV": 4.06, "onset_above_band_gap_eV": 0.25, "onset_of_direct_absorption_at_10_per_μm_eV": 4.07, "direct_absorption_at_589_nm_per_μm": 0, "efficiency_of_an_ideal_solar_cell_0.5_μm_thick_by_direct_absorption_percent": 0.0}, "ground_state": {"method": "r²SCAN+rVV10", "program": "dft", "energy_above_hull_meV_per_atom": 155, "magnetic_order": "none"}, "notes_on_the_results": {"notes": ["Every transition is moved up by 0.74 eV, which makes the least direct gap 4.06 eV, as in HSE06. The band gap in HSE06 is 3.80 eV, and without phonons nothing is absorbed between the two.", "The transition across r²SCAN+rVV10's least direct gap, at the zone-boundary point k = (0.5, 0.5, −0.5), is weak: its Kane energy 2|p|²/m is 0.45 eV, as a mean over polarisations. The first transition at that point whose mean Kane energy is 1 eV or more lies 0.80 eV higher. But absorption is strong just above that gap, so the transition across the least direct gap doesn't describe the edge.", "Some polarisation reaches 1 per μm at 4.06 eV, and at 4.27 eV all of them do, a spread of 0.21 eV. The first polarisation lies at 54° from c and the last at 31° from c, 85° apart.", "Up to 11 eV, the mean ε₂, smoothed by 0.1 eV, has 5 peaks, of which the lowest in energy and the most prominent are 6.0 at 4.4 eV, 3.1 at 5.3 eV, 3.6 at 6.1 eV and 1.4 at 7.6 eV.", "The remaining notes are on the crystal's structure and ground state.", "Its volume ends 5% smaller than in the measured structure from which it began. The calculation leaves out thermal and zero-point expansion."]}, "run_times": {"this_property": ["HSE06 single point with band energies (38 atoms, 25 k-points, bands at 6 k-points): 24 s on 16 vCPUs (AMD EPYC).", "r²SCAN+rVV10 single point with independent-particle optics (38 atoms, 48 k-points, 24-point k-mesh for the optics, 135 bands, k·p interpolation between the k-points): 22 s on 16 vCPUs (AMD EPYC).", "r²SCAN+rVV10 single point with independent-particle optics (38 atoms, 48 k-points, 1 k-point for the optics, 52 empty bands): 19 s on 16 vCPUs (AMD EPYC).", "Together these used 17 vCPU-minutes."]}}